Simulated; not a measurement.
{"formula": "ScZrMo4", "space_group": "F-43m", "property": "dilute substitutional solute", "of": {"solute": "Al"}, "method": {"name": "r²SCAN supercell, relaxed in a fixed cell and corrected for its strain", "program": "dft", "known_error": "In pure non-magnetic metals, plain r²SCAN missed 22 measured heats of solution by 0.13 eV on average and up to 0.5, 32 changes of volume by 0.6 Å³ and up to 3.8, with transition metals' the worst, and 18 bindings with a vacancy by 0.07 eV and up to 0.2, and all three heats at saturation were 0.3 to 0.7 eV too high; no compound was checked."}, "notes": ["One atom of Al took the place of one of Mo or Sc or Zr in a supercell of 48 atoms that repeats every 10.7 Å, and the atoms were relaxed in the fixed cell. Each of three unlike sites was calculated."], "structure": {"cell": {"a": 7.579}, "sites": [["Sc", "4a", 0, 0, 0], ["Zr", "4c", 0.25, 0.25, 0.25], ["Mo", "16e", 0.6252, 0.6252, 0.6252]], "relaxed_in": "r²SCAN", "starting_structure": "a calculated one from the Alexandria database"}, "values": {"replaces": "Mo", "heat_of_solution_from_its_element_eV": -0.49, "chemical_potential_of_the_replaced_atom_for_that_heat_from_its_element_eV": 0.0, "heat_of_solution_at_saturation_eV": 0.69, "change_of_volume_Å3_per_solute_atom": -0.2}, "ground_state": {"method": "r²SCAN", "program": "dft", "energy_above_hull_meV_per_atom": 4, "magnetic_order": "none"}, "notes_on_the_results": {"notes": ["Its heat of solution on Mo is −0.49 eV, counted from fcc Al (space group Fm-3m), so dissolving it gives off heat. That is for the growth of the host that favours the solute most, with a chemical potential, counted from the element at 0 K, of 0.00 eV for Mo, in equilibrium with elemental Mo. The heat would be 0.39 eV on Sc and 0.43 eV on Zr, in the growth that favours each. At saturation the heat on Mo is 0.69 eV, with chemical potentials, counted from the elements at 0 K, of −1.18 eV for Al and 0.00 eV for Mo, in equilibrium with elemental Mo, elemental Sc and solid Sc₃Al from the Materials Project. The higher the heat at saturation, the less dissolves.", "With the Al on Mo, relaxing moves the nearest atoms: 6 Mo by 0.01 Å outwards; 3 Sc by under 0.01 Å; 3 Zr by 0.01 Å inwards. The Al stays on the site, and as nearest neighbours has 6 Mo at 2.69 Å, 3 Zr at 3.13 Å and 3 Sc at 3.14 Å. By the cell's stress and the host's bulk modulus, each atom of Al would hardly change the crystal's volume, by −0.2 Å³. This state has no moments, and no run started with one on the solute.", "On Sc the Al would change the volume by −5.2 Å³, and has 12 Mo at 3.12 Å and 4 Zr at 3.26 Å. On Zr it would change the volume by −5.1 Å³, and has 12 Mo at 3.12 Å and 4 Sc at 3.27 Å.", "No site between the atoms was calculated. Each cell was relaxed again after the Al had been pushed 0.3 Å off its place, so that no symmetry could hold it. That gained no more than 0.02 eV. A lower form may still have been missed. Zero-point motion and the entropy of vibrations are left out."]}, "run_times": {"this_property": ["Choice of a supercell: 3 s on 16 vCPUs (AMD EPYC).", "r²SCAN single point, 3 runs (6 atoms, 12×12×12 k-mesh): 22 to 24 s each on 4 vCPUs (Intel Xeon), summing to 68 s.", "r²SCAN single point, 6 runs (48 atoms): from 22 s (16 k-points, spin-polarised) to 1.8 min (6×6×6 k-mesh) on 16 vCPUs, summing to 5.5 min.", "r²SCAN relaxation in a fixed cell, 9 runs (48 atoms, 16 k-points): from 14 s (3 steps) to 2.1 min (5 steps) on 16 vCPUs, summing to 6.2 min.", "Together these used 3.2 vCPU-hours.", "Its runs, timed or not, include those on the perfect crystal, but not any shared ones behind its elements' energies and its competing phases."]}}